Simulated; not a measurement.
{"title": "A matched pair for the selective deposition of Mo: Mo(CO)₆, with OctPO₃H₂ as the inhibitor, on Mo(110) and on Si₃N₄", "precursor": "Mo(CO)₆ [hexacarbonylmolybdenum]", "inhibitor": "OctPO₃H₂ [octylphosphonic acid]", "co-reactant": "H₂ [hydrogen]", "series": ["Selective deposition: Mo(CO)₆ [hexacarbonylmolybdenum], after each inhibitor, on two surfaces. The first is bare Mo(110), and the second is amorphous Si₃N₄ with 4.3 NH₂ and 4.3 NH per nm²"], "method": "Plane-wave PAW DFT, on periodic slabs. Learned potentials quenched any glass and proposed the poses and paths, and r²SCAN+rVV10 refined the lowest, so it gives the structures, bond lengths and charges. The other functionals' energies are single points on those structures, with hybrids only where the slab has a gap. A lower pose or path may exist, and only a few sorts of first reaction were searched. On a layer those were up to three sorts at what is left of the surface, and one attack on the inhibitor.", "known_errors": "Such calculations failed our test of whether they predict a measured selectivity. A kinetic rule, which we fixed beforehand, turned their energies into a call of growth on one surface, on the other, or with no selectivity. It was right for 22 of 50 published cases (44%), where always saying “no selectivity” is right for 25. Of the 25 selective cases it got 6 and had 3 backwards, and it called 9 of the other 25 selective. Where all the functionals agreed it was right for 19 of 38. On 24 further cases it got 11, as does that same guess. This tests the slabs, the energies and that rule together, and says nothing of any one energy's accuracy. The simpler comparisons of rates that are given here weren't tested themselves, and neither they nor the methods' agreement should be read as a forecast of whether or where a film grows. Each surface is one small, ideal patch, which is taken to stay as it is. A rate is that of the most reactive site that was found, however scarce, so a face with few such sites can seem as reactive as one with many. Steps, grain boundaries, dirt, later reactions, the precursor's decomposition in the gas and the growth of nuclei are left out, so a ratio of first steps' rates isn't a film's selectivity. This method's transition states missed our check against measurements: r²SCAN+rVV10 put 18 of 19, mostly of small molecules on silicon and metals, lower against the gas than experiments do, and was off by 0.38 eV on average (76% of their mean size, or 3.7 decades in a rate at 250 °C), and rev-vdW-DF2 by 0.30 eV (59%). A second check judged r²SCAN+rVV10's mean errors by pass marks that we fixed beforehand. Its measurements are mostly of small molecules, and its desorptions mostly of weakly bound ones, near 200 K. The 55 free-energy barriers to desorption from metals were 22% off, mostly too high, which passes, but is no better than guessing one value for all (rev-vdW-DF2 was 30% off, mostly too low, and misses). Without Au and Ag r²SCAN+rVV10's error is 32%, which would miss. The 31 on bare oxides and graphite were 18% off, which passes (rev-vdW-DF2 was 29% off, and misses). The 20 prefactors of desorption were 1.5 decades off, mostly too high, which only just passes, but is no better than guessing one value for all. The 16 free-energy barriers to a first reaction on metals were 26% off, mostly too low, which misses (rev-vdW-DF2 was 26% off, mostly too low, and misses). The 14 free-energy barriers to a layer's decomposition on metals were 51% off, mostly too high, which misses, and is no better than guessing one value for all (rev-vdW-DF2 was 50% off, and misses). The worst was four times too high, in a perfect layer that left its fragments no free site, and 3 more layers gave no value. The 10 chances that a precursor reacts at a collision were 4.2 decades off, too high in 8, which misses, and is no better than guessing one value for all (rev-vdW-DF2 was 4.0 decades off, too high in 8, and misses). About half of those references are our estimates from the dose that saturates a face, whereas the calculation is for its best site. The 12 chances that H₂ or CH₄ reacts at a collision with a metal were 1.6 decades off, too high in 12, which passes (rev-vdW-DF2 was 1.0 decades off, too high in 10, and passes). The 43 full layers' densities were 27% off, which misses. On metals the outcome was right for 42 of 43 molecules that react on heating, and 18 of 27 that leave whole, which misses. Another 5 of its slowest cases hadn't ended. No rate was checked for a precursor of Mo, Ru or Hf, on a native oxide, or for any precursor on a layer. The Si₃N₄ slab isn't in its lowest form. The values here count from the slab as it was prepared, unless they say otherwise.", "definitions": "Energies are electronic ones, in eV, with no zero-point term. A binding energy, a top and a reaction energy count from the surface and the molecule apart, and are negative where they lie lower. A reaction's top is its highest saddle, or what stands in for one, and its products may lie higher still. Its barrier is that top above the whole molecule's bound state, as it's given. No barrier was searched between that state and the gas or a path's start, so the desorption barrier is taken as the binding's size. A reaction's values are those of the site where its path was followed, and its product may lie lower at another. A table of the fastest reaction's rates takes each method's own fastest at each temperature. But on a layer each reaction's way in from the gas was followed too, and gives the top where it's the harder step. A layer's loss counts from the intact layer, with any co-reactant apart. It's that of one of the better-held molecules, so a weaker one may go sooner, and the last ones later. A method that has no value for it is given r²SCAN+rVV10's in the fates. Those and the uptakes are a freshly dosed layer's, before any co-reactant. A star marks what is bound to the surface, and ·H a molecule or ligand that has taken up a hydrogen.", "rates": {"about": "Rates are by transition-state theory, from each named method's energies on r²SCAN+rVV10's structures, with a value for each temperature. The spread is the range of the methods' logarithms. rev-vdW-DF2 and optB88-vdW are close kin, so their agreement shows little. Gases are ideal, with their translation, rigid rotation, symmetry number and spin. Calculated vibrations are r²SCAN+rVV10's harmonic ones, of the whole molecule and of the surface's light atoms that it engages. A small imaginary one counts as real, and any under 50 cm⁻¹ is raised to that. Estimated vibrations come from a rule of ours, which turns a gas's rigid motions into soft vibrations and is fitted to calculated ones, so their prefactors are only typical ones. On 919 calculated states, most of them outside that fit, it misses the free energy's thermal part by 12% on average (about 13-fold in a rate at 280 °C), and by far more with bulky ligands, so it's shifted to match a like calculated state where there is one. For a bulky precursor that is bonded or reacting on an insulator's layer, that shift instead comes from fits of ours to how tightly its structure is held, made on about 4,000 calculated states. With each face left out in turn, they miss those states' thermal part by 5% on average (about threefold in a rate at 250 °C). They're less sure in the most crowded states, and at a top that is no saddle. On a conductor's layer the same fits are used, and are less sure, since they were made on insulators. They're corrected there by half of their mean miss on the clean face, for that precursor or else for others. Every site is taken to cover 0.2 nm², to match the calculated one, to ignore its neighbours and to trap each molecule that strikes it while it's empty. Desorption follows from that by detailed balance. “At once” marks a constant over kT/h, about 10¹³ s⁻¹, where this theory fails and no spread is given. A reaction's rate is how fast an unreacted site is converted for good, if that were its only reaction. A product can fall back until its by-product leaves, or until a further step uses it up, which is assumed to take a second. Only the time that a site spends unreacted is counted, so a rate can exceed that step's. A layer's group that leaves as a molecule counts as lost only once it's in the gas. An H atom that splits off an arriving molecule on a metal is assumed not to return. The rate includes the wait for a molecule, so it can't exceed the collisions, and methods that all reach that limit may still differ on the barrier. Tunnelling, other conformers and a weakly bound molecule's free gliding are left out, so the spread isn't the whole error. These are single steps on an ideal face, and not rates of growth.", "celsius": [150, 250, 350], "pressures_Pa": {"precursor": 10, "inhibitor": 100, "co-reactant": 100}}, "surfaces": {"Mo(110)": {"is": "bare Mo(110)", "work_function_eV": {"r²SCAN+rVV10": 4.74}}, "Si₃N₄": {"is": "amorphous Si₃N₄ with 4.3 NH₂ and 4.3 NH per nm²", "note": "This is one patch of 1.2 nm² of one glass, whose sites differ from each other and from other patches'. Its top has tetrahedra that share an edge, which may be unusually reactive.", "slab's_band_edges_from_the_vacuum_eV": {"r²SCAN+rVV10": {"highest_filled": -4.53, "lowest_empty": -0.76}, "HSE06-D3(BJ)": {"highest_filled": -5.15, "lowest_empty": -0.75}}}}, "precursor_on_the_clean_surfaces": {"Mo(110)": {"cell": "1.12 nm², 64 atoms before the gas, 3×3 k-points and 540 eV", "doubts": ["Some of these results are doubtful; see the notes after them."], "whole_molecule": {"held_by": "9 bonds between its C and the face's Mo, 4 bonds between its Mo and the face's Mo and 5 bonds between its O and the face's Mo", "shortest_distances_Å": {"its C to the face's Mo": 2.02, "its Mo to the face's Mo": 2.69, "its O to the face's Mo": 2.12}, "its_most_stretched_bond": "Mo–C, by 22%", "bader_charge_of_the_bound_molecule_e": -3.18, "binding_energy_eV": {"r²SCAN+rVV10": -5.35, "rev-vdW-DF2": -4.77, "optB88-vdW": -4.51, "spread": "0.84 eV (16%)"}, "vibrations": "calculated", "desorption": {"log10_prefactor_per_second_at_250_C": 20.0, "log10_rate_constant_per_second": {"r²SCAN+rVV10": [-44.3, -32.0, -23.7], "rev-vdW-DF2": [-37.4, -26.4, -19.0], "optB88-vdW": [-34.3, -23.9, -16.9], "spread": [10.0, 8.1, 6.8]}}}, "fastest_reaction_by_r²SCAN+rVV10_at_250_C": {"equation": "Mo(CO)₆ → Mo(CO)₅* + CO*", "doubts": ["Some of these results are doubtful; see the notes after them."], "sort": "scission of its Mo–CO bond", "lengths_at_its_top_Å": {"Mo–C, parting": 2.7}, "bader_charge_of_the_gas's_atoms_at_its_end_e": -3.06, "reaction_energy_eV": {"r²SCAN+rVV10": -5.92, "rev-vdW-DF2": -5.3, "optB88-vdW": -5.03, "spread": "0.89 eV (15%)"}, "vibrations": "calculated", "log10_prefactor_per_second_at_250_C": 12.5, "notes_on_the_results": {"doubts": ["One of its bonds parts where no saddle was located, so its saddle is that of another stage.", "Its reaction energy is that of a lower form of the product, to which no way was calculated."]}}, "notes_on_the_results": {"doubts": ["The bound molecule has a bond far longer than in the gas (Mo–C, by 22%), so it's only loosely called whole."]}}, "Si₃N₄": {"whole_molecule": {"held_by": "1 hydrogen bond between its O and the face's H", "shortest_distances_Å": {"its O to the face's H": 2.25}, "bader_charge_of_the_bound_molecule_e": -0.04, "binding_energy_eV": {"r²SCAN+rVV10": -0.55, "rev-vdW-DF2": -0.41, "optB88-vdW": -0.62, "HSE06-D3(BJ)": -0.67, "ωB97M-V": -0.6, "spread": "0.26 eV (47%)"}, "vibrations": "calculated", "desorption": {"log10_prefactor_per_second_at_250_C": 16.8, "log10_rate_constant_per_second": {"r²SCAN+rVV10": [11.6, 12.6, "at once"], "rev-vdW-DF2": ["at once", "at once", "at once"], "optB88-vdW": [10.7, 11.9, 12.7], "HSE06-D3(BJ)": [10.1, 11.4, 12.3], "ωB97M-V": [10.9, 12.1, 12.8]}}}, "fastest_reaction_by_r²SCAN+rVV10_at_250_C": {"equation": "Mo(CO)₆ → Mo(CO)₅* + CO", "sort": "loss of its CO to the gas", "lengths_at_its_top_Å": {"Mo–C, parting": 2.66, "Mo–N, forming": 2.89}, "reaction_energy_with_the_by_product_in_the_gas_eV": {"r²SCAN+rVV10": -0.04, "rev-vdW-DF2": 0.04, "optB88-vdW": -0.15, "HSE06-D3(BJ)": -0.2, "ωB97M-V": -0.19, "spread": "0.24 eV"}, "desorption_barrier_of_the_by_product_eV": {"r²SCAN+rVV10": 0.32, "rev-vdW-DF2": 0.29, "optB88-vdW": 0.37, "HSE06-D3(BJ)": 0.35, "ωB97M-V": 0.32, "spread": "0.08 eV (25%)"}, "vibrations": "calculated", "log10_prefactor_per_second_at_250_C": 12.6}, "other_reactions": [{"equation": "Mo(CO)₆ → MoC₆O₆(NH₂)*, with what it took from the face in brackets", "doubts": ["Some of these results are doubtful; see the notes after them."], "r²SCAN+rVV10": {"reaction_energy_eV": -0.6}, "notes_on_the_results": {"doubts": ["Its reaction energy is that of a lower form of the product, to which no way was calculated."]}}]}}, "inhibitor_on_the_clean_surfaces": {"Mo(110)": {"cell": "1.54 nm², 88 atoms before the gas, 3×3 k-points and 540 eV", "doubts": ["Some of these results are doubtful; see the notes after them."], "whole_molecule": {"held_by": "3 bonds between its O and the face's Mo", "shortest_distances_Å": {"its O to the face's Mo": 2.22}, "its_most_stretched_bond": "P–O, by 5%", "bader_charge_of_the_bound_molecule_e": -0.27, "binding_energy_eV": {"r²SCAN+rVV10": -2.49, "rev-vdW-DF2": -2.13, "optB88-vdW": -2.28, "spread": "0.36 eV (14%)"}, "vibrations": "calculated", "desorption": {"log10_prefactor_per_second_at_250_C": 20.6, "log10_rate_constant_per_second": {"r²SCAN+rVV10": [-9.6, -3.8, 0.1], "rev-vdW-DF2": [-5.3, -0.3, 3.1], "optB88-vdW": [-7.1, -1.8, 1.8], "spread": [4.3, 3.5, 3.0]}}}, "fastest_reaction_by_r²SCAN+rVV10_at_250_C": {"equation": "OctPO₃H₂ → C₈H₁₈O₃P* + H*, by O–H scission", "doubts": ["Some of these results are doubtful; see the notes after them."], "sort": "scission of its O–H bond", "lengths_at_its_top_Å": {"O–H, parting": 1.22}, "bader_charge_of_the_gas's_atoms_at_its_end_e": -1.33, "reaction_energy_eV": {"r²SCAN+rVV10": -4.24, "rev-vdW-DF2": -3.74, "optB88-vdW": -3.92, "spread": "0.50 eV (12%)"}, "vibrations": "calculated", "log10_prefactor_per_second_at_250_C": 12.9, "notes_on_the_results": {"doubts": ["On its path the molecule comes near its periodic image, so the values include that contact.", "Its reaction energy is that of a lower form of the product, to which no way was calculated."]}}, "other_reactions": [{"equation": "OctPO₃H₂ → C₈H₁₈O₃P* + H*, by C–H scission", "r²SCAN+rVV10": {"reaction_energy_eV": -3.12}}], "notes_on_the_results": {"doubts": ["The bound molecule comes within 2.9 Å of its periodic image, so its energy includes that contact."]}}, "Si₃N₄": {"cell": "2.33 nm², 210 atoms before the gas, 1×1 k-points and 540 eV", "whole_molecule": {"held_by": "2 hydrogen bonds between its H and the face's N and 1 hydrogen bond between its O and the face's H", "shortest_distances_Å": {"its H to the face's N": 1.41, "its O to the face's H": 1.77}, "its_most_stretched_bond": "O–H, by 15%", "bader_charge_of_the_bound_molecule_e": -0.19, "binding_energy_eV": {"r²SCAN+rVV10": -1.89, "rev-vdW-DF2": -1.73, "optB88-vdW": -2.02, "HSE06-D3(BJ)": -2.05, "ωB97M-V": -1.81, "spread": "0.32 eV (17%)"}, "vibrations": "calculated", "desorption": {"log10_prefactor_per_second_at_250_C": 22.0, "log10_rate_constant_per_second": {"r²SCAN+rVV10": [-0.4, 3.9, 6.8], "rev-vdW-DF2": [1.5, 5.4, 8.1], "optB88-vdW": [-2.0, 2.6, 5.7], "HSE06-D3(BJ)": [-2.4, 2.3, 5.5], "ωB97M-V": [0.5, 4.6, 7.4], "spread": [3.9, 3.1, 2.6]}}}, "fastest_reaction_by_r²SCAN+rVV10_at_250_C": {"equation": "NH₂* + OctPO₃H₂ → C₈H₁₈O₃P* + NH₃", "sort": "condensation of its O–H with the face's N–H group", "lengths_at_its_top_Å": {"O–H, parting": 1.95, "H–N, forming": 1.02, "Si–O, forming": 2.4}, "reaction_energy_with_the_by_product_in_the_gas_eV": {"r²SCAN+rVV10": -1.31, "rev-vdW-DF2": -1.15, "optB88-vdW": -1.46, "HSE06-D3(BJ)": -1.36, "ωB97M-V": -1.42, "spread": "0.31 eV (24%)"}, "desorption_barrier_of_the_by_product_eV": {"r²SCAN+rVV10": 0.89, "rev-vdW-DF2": 0.77, "optB88-vdW": 0.81, "HSE06-D3(BJ)": 0.88, "ωB97M-V": 0.75, "spread": "0.14 eV (16%)"}, "vibrations": "calculated", "log10_prefactor_per_second_at_250_C": 11.7, "notes_on_the_results": {"doubts": ["Bonds other than its own changed too, and the energies include that."]}}, "other_reactions": [{"equation": "OctPO₃H₂ → C₈H₁₈O₃P* + H*, by O–H scission, opening one of the face's Si–N bonds", "doubts": ["Some of these results are doubtful; see the notes after them."], "r²SCAN+rVV10": {"reaction_energy_eV": -2.08}, "notes_on_the_results": {"doubts": ["At 250 °C its product mostly falls back.", "One of its bonds parts where no saddle was located, so its saddle is that of another stage."]}}]}}, "inhibitor_layers": {"Mo(110)": {"form": "a layer of PC₈H₁₈O₃ from OctPO₃H₂, held by O–Mo bonds (OctPO₃H₂ → PC₈H₁₈O₃* + ½ H₂)", "molecules_in_the_cell": 9, "molecules_per_nm2": 5.9, "height_Å": 13.7, "bonds_to_the_face": {"O–Mo": {"for_each_molecule": 2.8, "mean_Å": 2.26}}, "share_of_the_face_hidden_from_above": 1.0, "widest_opening_from_above_Å": 0.0, "widest_opening_with_one_missing_Å": 0.3, "energy_of_adding_the_first_eV": {"r²SCAN+rVV10": -3.55, "rev-vdW-DF2": -3.2, "optB88-vdW": -3.41, "spread": "0.35 eV (10%)"}, "loss_by_heat": {"equation": "C₈H₁₈O₃P* → C₈H₁₈O₂P* + O*", "doubts": ["An acid's layer on a metal may also decompose by C–H scission, which wasn't searched, and so may go far sooner than this.", "Some of these results are doubtful; see the notes after them."], "reaction_energy_eV": {"r²SCAN+rVV10": 0.45, "rev-vdW-DF2": 0.35, "optB88-vdW": 0.42, "spread": "0.10 eV (22%)"}, "vibrations": "calculated and estimated", "log10_rate_of_crossing_its_top_per_molecule_per_second": {"r²SCAN+rVV10": [-5.1, -1.5, 0.9], "rev-vdW-DF2": [-4.0, -0.7, 1.6], "optB88-vdW": [-5.2, -1.7, 0.8], "spread": [1.2, 1.0, 0.8]}, "notes_on_the_results": {"doubts": ["By r²SCAN+rVV10 at 250 °C its product mostly falls back, so its rate of crossing is an upper limit on its decomposing by this path.", "In C₈H₁₈O₃P* → C₈H₁₈O₂P* + O* nothing was followed to the gas. Its products lie where the path ended, which may be far above their lowest places. So the molecule may decompose nearly as fast as it crosses that top."]}}, "loss_by_H₂": {"equation": "C₈H₁₈O₃P* + H₂ → OctPO₃H₂ + H*", "doubts": ["Some of these results are doubtful; see the notes after them."], "reaction_energy_with_the_by_product_in_the_gas_eV": {"r²SCAN+rVV10": 1.68, "rev-vdW-DF2": 1.16, "optB88-vdW": 1.8, "spread": "0.64 eV (38%)"}, "the_same_with_the_product_settled_to_a_lower_form_which_the_rates_do_not_use_eV": {"r²SCAN+rVV10": 1.52, "rev-vdW-DF2": 1.0, "optB88-vdW": 1.65, "spread": "0.65 eV (43%)"}, "vibrations": "calculated", "log10_rate_per_molecule_per_second": {"r²SCAN+rVV10": [-10.2, -7.5, -5.7], "rev-vdW-DF2": [-11.0, -8.2, -6.2], "optB88-vdW": [-12.1, -9.1, -7.0], "spread": [1.9, 1.6, 1.3]}, "notes_on_the_results": {"doubts": ["This is of H₂'s binding. No bound state of the whole molecule was found.", "The layer is crowded, in that its weakest molecule gains 1.6 eV less than a lone one in r²SCAN+rVV10. Any one molecule's loss can relieve that, so a fast loss may only thin the layer."]}}}, "Si₃N₄": {"form": "a layer of PC₈H₁₈O₃ from OctPO₃H₂, held by O–Si bonds, in place of some of the face's NH₂ (OctPO₃H₂ + NH₂* → PC₈H₁₈O₃* + NH₃)", "molecules_in_the_cell": 5, "molecules_per_nm2": 4.3, "height_Å": 10.4, "bonds_to_the_face": {"O–Si": {"for_each_molecule": 1.0, "mean_Å": 1.64}}, "hydrogen_bonds": {"the face's N–H to its O": {"for_each_molecule": 0.8, "mean_Å": 1.86}}, "share_of_the_face_hidden_from_above": 1.0, "widest_opening_from_above_Å": 0.0, "widest_opening_with_one_missing_Å": 0.2, "face's_protons_left_in_the_cell": {"N–H": 6}, "energy_of_adding_the_first_eV": {"r²SCAN+rVV10": -1.85, "rev-vdW-DF2": -1.72, "optB88-vdW": -2.02, "HSE06-D3(BJ)": -2.02, "ωB97M-V": -1.92, "spread": "0.30 eV (16%)"}, "loss_by_heat": {"equation": "C₈H₁₈O₃P* + H* → C₈H₁₈ + HO₃P*", "doubts": ["Some of these results are doubtful; see the notes after them."], "reaction_energy_with_the_by_product_in_the_gas_eV": {"r²SCAN+rVV10": 3.24, "rev-vdW-DF2": 3.04, "optB88-vdW": 3.38, "HSE06-D3(BJ)": 3.36, "ωB97M-V": 3.31, "spread": "0.34 eV (10%)"}, "vibrations": "calculated", "log10_rate_per_molecule_per_second": {"r²SCAN+rVV10": [-19.3, -13.0, -8.7], "rev-vdW-DF2": [-17.9, -11.9, -7.8], "optB88-vdW": [-18.6, -11.9, -7.8], "HSE06-D3(BJ)": [-21.2, -14.5, -10.0], "ωB97M-V": [-20.7, -14.1, -9.7], "spread": [3.3, 2.6, 2.2]}, "notes_on_the_results": {"doubts": ["The layer is crowded, in that its weakest molecule gains 0.5 eV less than a lone one in r²SCAN+rVV10. Any one molecule's loss can relieve that, so a fast loss may only thin the layer."]}}, "loss_by_H₂": {"equation": "C₈H₁₈O₃P* + H₂ → OctPO₃H₂ + H*", "doubts": ["Some of these results are doubtful; see the notes after them."], "reaction_energy_with_the_by_product_in_the_gas_eV": {"r²SCAN+rVV10": 3.25, "rev-vdW-DF2": 3.04, "optB88-vdW": 3.64, "HSE06-D3(BJ)": 3.2, "ωB97M-V": 3.38, "spread": "0.60 eV (18%)"}, "vibrations": "calculated", "log10_rate_per_molecule_per_second": {"r²SCAN+rVV10": [-28.1, -21.7, -17.5], "rev-vdW-DF2": [-26.1, -20.2, -16.3], "optB88-vdW": [-32.5, -23.9, -18.1], "HSE06-D3(BJ)": [-28.0, -21.8, -17.6], "ωB97M-V": [-29.6, -22.8, -18.5], "spread": [6.4, 3.7, 2.2]}, "notes_on_the_results": {"doubts": ["This is of H₂'s binding. No bound state of the whole molecule was found.", "The layer is crowded, in that its weakest molecule gains 0.5 eV less than a lone one in r²SCAN+rVV10. Any one molecule's loss can relieve that, so a fast loss may only thin the layer."]}}}}, "precursor_on_a_full_layer": {"Mo(110)": {"note": "These take the layer as given, though r²SCAN+rVV10 doesn't show it to stay at 350 °C.", "cell": "1.54 nm², with 358 atoms in the slab and its layer, 2×2 k-points and a cutoff of 540 eV", "whole_molecule": {"held_by": "no bond or hydrogen bond, going by distances", "shortest_distances_Å": {"its O to an inhibitor's H": 2.6}, "height_of_its_Mo_above_the_undisturbed_layer's_highest_heavy_atom_Å": 3.9, "bader_charge_of_the_bound_molecule_e": -0.07, "binding_energy_eV": {"r²SCAN+rVV10": -0.38, "rev-vdW-DF2": -0.31, "optB88-vdW": -0.49, "spread": "0.18 eV (47%)"}, "vibrations": "estimated", "desorption": {"log10_rate_constant_per_second": {"r²SCAN+rVV10": ["at once", "at once", "at once"], "rev-vdW-DF2": ["at once", "at once", "at once"], "optB88-vdW": [11.9, 12.8, "at once"]}}}}, "Si₃N₄": {"doubts": ["Some of these results are doubtful; see the notes after them."], "whole_molecule": {"held_by": "no bond or hydrogen bond, going by distances", "shortest_distances_Å": {"its O to an inhibitor's H": 2.55}, "height_of_its_Mo_above_the_undisturbed_layer's_highest_heavy_atom_Å": 1.3, "bader_charge_of_the_bound_molecule_e": -0.03, "binding_energy_eV": {"r²SCAN+rVV10": -0.49, "rev-vdW-DF2": -0.39, "optB88-vdW": -0.63, "HSE06-D3(BJ)": -0.52, "ωB97M-V": -0.54, "spread": "0.24 eV (49%)"}, "vibrations": "estimated", "desorption": {"log10_prefactor_per_second_at_250_C": 16.4, "log10_rate_constant_per_second": {"r²SCAN+rVV10": [11.9, 12.8, "at once"], "rev-vdW-DF2": ["at once", "at once", "at once"], "optB88-vdW": [10.2, 11.4, 12.2], "HSE06-D3(BJ)": [11.6, 12.5, "at once"], "ωB97M-V": [11.4, 12.3, 13.0]}}}, "notes_on_the_results": {"doubts": ["D3's coefficients for Mo switch near these structures, by a step of about 0.15 eV for each such atom, so HSE06-D3(BJ)'s values are less sure."]}}}, "precursor_on_a_layer_with_one_molecule_missing": {"Mo(110)": {"note": "These take the layer as given, though r²SCAN+rVV10 doesn't show it to stay at 350 °C.", "cell": "1.54 nm², with 328 atoms in the slab and its layer, 2×2 k-points and a cutoff of 540 eV", "whole_molecule": {"held_by": "no bond or hydrogen bond, going by distances", "shortest_distances_Å": {"its C to an inhibitor's H": 2.72}, "height_of_its_Mo_above_the_undisturbed_layer's_highest_heavy_atom_Å": 2.2, "bader_charge_of_the_bound_molecule_e": -0.1, "binding_energy_eV": {"r²SCAN+rVV10": -0.59, "rev-vdW-DF2": -0.5, "optB88-vdW": -0.78, "spread": "0.28 eV (47%)"}, "vibrations": "estimated", "desorption": {"log10_prefactor_per_second_at_250_C": 16.4, "log10_rate_constant_per_second": {"r²SCAN+rVV10": [10.8, 11.9, 12.6], "rev-vdW-DF2": [11.7, 12.7, "at once"], "optB88-vdW": [8.5, 10.0, 11.0], "spread": [3.2, 2.7, null]}}}, "notes_on_the_results": {"doubts": ["The search met a form of the layer that lies 0.57 eV below the one that it was given, and its energies count from that."]}}, "Si₃N₄": {"doubts": ["Some of these results are doubtful; see the notes after them."], "whole_molecule": {"held_by": "no bond or hydrogen bond, going by distances", "shortest_distances_Å": {"its O to an inhibitor's H": 2.51}, "height_of_its_Mo_above_the_undisturbed_layer's_highest_heavy_atom_Å": 1.6, "bader_charge_of_the_bound_molecule_e": -0.03, "binding_energy_eV": {"r²SCAN+rVV10": -0.49, "rev-vdW-DF2": -0.43, "optB88-vdW": -0.66, "HSE06-D3(BJ)": -0.53, "ωB97M-V": -0.54, "spread": "0.23 eV (47%)"}, "vibrations": "estimated", "desorption": {"log10_prefactor_per_second_at_250_C": 16.4, "log10_rate_constant_per_second": {"r²SCAN+rVV10": [11.9, 12.8, "at once"], "rev-vdW-DF2": [12.6, "at once", "at once"], "optB88-vdW": [9.8, 11.1, 11.9], "HSE06-D3(BJ)": [11.4, 12.4, 13.0], "ωB97M-V": [11.3, 12.3, 13.0], "spread": [2.8, null, null]}}}, "fastest_reaction_by_r²SCAN+rVV10_at_250_C": {"equation": "[C₈H₁₈O₃P]* + Mo(CO)₆ → [C₈H₁₈O₃P]Mo(CO)₅* + CO, where the inhibitor's group is in square brackets", "doubts": ["Its by-product was started where a simple model of dispersion holds it well, so it may bind more strongly elsewhere on the surface."], "sort": "an attack at a lone pair of the inhibitor's O", "lengths_at_its_top_Å": {"Mo–C, parting": 2.89, "Mo–O, forming": 3.0}, "reaction_energy_with_the_by_product_in_the_gas_eV": {"r²SCAN+rVV10": 0.64, "rev-vdW-DF2": 0.86, "optB88-vdW": 0.58, "HSE06-D3(BJ)": 0.65, "ωB97M-V": 0.43, "spread": "0.43 eV (67%)"}, "desorption_barrier_of_the_by_product_eV": {"r²SCAN+rVV10": 0.16, "rev-vdW-DF2": 0.13, "optB88-vdW": 0.23, "HSE06-D3(BJ)": 0.15, "ωB97M-V": 0.17, "spread": "0.10 eV (62%)"}, "vibrations": "estimated", "log10_prefactor_per_second_at_250_C": 11.5, "notes_on_the_results": {"doubts": ["The search met a form of the layer that lies 0.25 eV below the one that it was given, and its energies count from that."]}}, "notes_on_the_results": {"doubts": ["The search met a form of the layer that lies 0.25 eV below the one that it was given, and its energies count from that.", "D3's coefficients for Mo switch near these structures, by a step of about 0.13 eV for each such atom, so HSE06-D3(BJ)'s values are less sure."]}}}, "comparison": {"about": "These are calculated steps on ideal slabs, and no forecast of whether or where a film grows, even where the methods agree. A rule that we built on such steps called 22 of 50 published cases of selective deposition rightly (44%), where always saying “no selectivity” gets 25. What follows comes from the same states as the rates above. The precursor's uptake is how often an empty site gains it for at least a second. Where the bound molecule stays that long, every collision is assumed to count, less any that a calculated saddle before that state turns back. Otherwise it's the collisions times the chance of its likeliest reaction that leaves its central atom there. It has a range where a product can fall back or carry that atom off, or where the whole molecule, if it ignored its neighbours, would fill most sites but leaves within a second, as the further step that uses that state up takes a second or no time. Where r²SCAN+rVV10 has a by-product leave within that second, its calculated exit is the further step, and gives no range. By our own criterion the inhibitor stays where a lone molecule takes the layer's form within 100 s at 100 Pa, and then can't return to the gas within a second. A form that loses an H to a metal, or an acidic one to a bare metallic nitride's N or a metal's adsorbed O (whose hop to the metal is assumed), stays instead unless it's over 0.2 eV uphill in free energy, with that H adsorbed or gone as H₂ at 0.1 Pa, and always where we lack the H's energy. The layer is then taken to be complete, unless heat removes one of its molecules, or takes one over the top of a scission on a metal (other than a β hydrogen's), within a second, which may only thin it, and the precursor then has no rate. Nor has it where a form that wouldn't last crosses such a top, or loses one of two fragments other than H, sooner than it returns to the gas. Otherwise, where no form stays the surface is taken to be clean, though a few molecules may still break there, and where only another form does, whose layer wasn't calculated, the precursor has no rate. A layer is full by our own cut-off on what a further molecule gains, and a missing molecule's site is as it was before the inhibitor came. Further bonds, cross-links and reactions of a molecule's leftover ligands are left out, and only a few sorts of loss were searched. A form that has given off a by-product is assumed not to return, though on a hydroxylated oxide it might, by taking a neighbouring OH's proton.", "the_inhibitor's_fate": {"Mo(110)": {"note": "These leave out a possible way of decomposing, which wasn't searched.", "r²SCAN+rVV10": ["stays", "stays", "thins or decomposes"], "rev-vdW-DF2": ["stays", "stays", "thins or decomposes"], "optB88-vdW": ["stays", "stays", "thins or decomposes"]}, "Si₃N₄": {"r²SCAN+rVV10": ["stays", "stays", "stays"], "rev-vdW-DF2": ["stays", "stays", "stays"], "optB88-vdW": ["stays", "stays", "stays"], "HSE06-D3(BJ)": ["stays", "stays", "stays"], "ωB97M-V": ["stays", "stays", "stays"]}}, "log10_of_the_precursor's_uptake_on_Mo(110)_over_that_on_Si₃N₄": {"without the inhibitor": {"r²SCAN+rVV10": [11.8, 10.3, 9.3], "rev-vdW-DF2": [13.2, 11.5, 10.3], "optB88-vdW": [10.4, 9.2, 8.4], "spread": [2.8, 2.3, 1.9]}}, "at_250_C": {"the inhibitor": "By r²SCAN+rVV10, on Mo(110) the inhibitor stays, and on Si₃N₄ it stays. On Mo(110) heat breaks up a better-held molecule of the layer in very roughly 10^2 s (C₈H₁₈O₃P* → C₈H₁₈O₂P* + O*, +0.5 eV), though its fragments may rejoin. What that leaves can differ from the calculated gap. On Mo(110) the layer may decompose far sooner than calculated, by a scission that wasn't searched. The film's own surface is like Mo(110), so in this model further doses of the inhibitor would fare on the film as they do there.", "without the inhibitor": "By r²SCAN+rVV10, on Mo(110) the precursor binds by 5.4 eV and stays, and is assumed to be taken up at every collision, which is an upper limit, as any barrier on its way in is left out. On Mo(110) its bound state already has a bond far longer than in the gas, and so is partly reacted. On Si₃N₄ the precursor is taken up by reacting (Mo(CO)₆ → Mo(CO)₅* + CO), at about 10^-6 s⁻¹. Its calculated uptake is at least tenfold faster on Mo(110) by all 3 methods."}}, "run_times": {"about": "Measured hours of all the calculations that this pair draws on, most of which other records share. A card is a GPU.", "programs": ["dft", "dft", "PET-MAD-S 1.6.0", "dft-python", "simple-dftd3 1.7"], "r²SCAN+rVV10": {"core_hours": 3728.16}, "rev-vdW-DF2": {"core_hours": 291.56}, "optB88-vdW": {"core_hours": 306.85}, "HSE06-D3(BJ)": {"core_hours": 147.84, "card_hours": 0.05}, "ωB97M-V": {"core_hours": 412.54, "card_hours": 0.09}, "searches, and other runs": {"core_hours": 1991.99, "card_hours": 0.32}}}